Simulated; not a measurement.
{"formula": "CsUTeO6", "space_group": "Imma", "property": "band gap", "method": {"name": "HSE06, without phonons or spin–orbit coupling", "program": "dft", "known_error": "We have no test on such magnets, and in our tests on four magnetic dioxides of actinides HSE06 missed the measured gap by 0.3 eV on average."}, "notes": ["Spin–orbit coupling, which is left out, splits a partly filled f shell, and may change this gap markedly.", "Coordinates of k are in the reciprocal axes of the conventional cell.", "The remaining notes are on the crystal's structure and ground state.", "A partly filled 5f shell has several states in r²SCAN, and a calculation can end in one that is up to 0.1 eV per atom above the lowest, with another gap and another ranking of the magnetic orders.", "The ground state's moments on uranium are the spins alone, without the orbital moments that spin–orbit coupling brings. The real moments on uranium, and their order, may be quite different, or they may vanish.", "r²SCAN puts the filled 5f levels of uranium too high and the empty ones too low, so the real gap may be much wider than r²SCAN's, as it was by 1.5 to 2 eV in our tests of three dioxides.", "r²SCAN can choose the wrong magnetic order, or give one to a crystal that really has none."], "structure": {"cell": {"a": 7.366, "b": 7.84, "c": 10.871}, "sites": [["Cs", "4e", 0, 0.25, 0.6167], ["U", "4a", 0, 0, 0], ["Te", "4c", 0.25, 0.25, 0.25], ["O", "4e", 0, 0.25, 0.3098], ["O", "4e", 0, 0.25, 0.9282], ["O", "16j", 0.2035, 0.0764, 0.1309]], "relaxed_in": "r²SCAN", "starting_structure": "a calculated one from the Alexandria database"}, "values": {"band_gap_eV": 2.86, "gap_type": "direct", "valence_top_at": "zone-boundary point k = (0, 0, 1)", "conduction_bottom_at": "zone-boundary point k = (0, 0, 1)", "least_direct_gap_eV": 2.86, "band_gap_with_spin_orbit_eV": null}, "ground_state": {"method": "r²SCAN", "program": "dft", "energy_above_hull_meV_per_atom": 0, "band_gap_eV": 0.85, "band_gap_with_spin_orbit_eV": 0.74, "magnetic_order": "antiferromagnetic"}, "notes_on_the_results": {"notes": ["The valence bands are as high at the zone-boundary point k = (0.5, 0, 0.5), to within 0.01 eV.", "HSE06 with spin–orbit coupling isn't set up here for magnets. The change that the coupling makes in r²SCAN would leave a gap of 2.75 eV, but what it does to this partly filled shell there needn't hold in HSE06."]}, "run_times": {"this_property": ["HSE06 single point with band energies, 2 runs (18 atoms, 3×3×3 k-mesh, spin-polarised): 3.6 min (bands at 5 k-points) and 4.2 min (bands at 6 k-points) on 16 vCPUs (AMD EPYC).", "PBEsol+U single point, 2 runs (18 atoms, 2×2×2 k-mesh, spin-polarised): 13 to 14 s each on 4 vCPUs (AMD EPYC).", "PBEsol+U search for the lowest filling of the orbitals (18 atoms, 2×2×2 k-mesh, spin-polarised, light settings): 12 s on 4 vCPUs (AMD EPYC).", "Together these used 2.1 vCPU-hours."]}}